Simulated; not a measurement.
{"formula": "NiSiF6·6H2O", "space_group": "R-3", "property": "magnetic ground state among collinear orders", "method": {"name": "r²SCAN+U+rVV10 (U = 2.4 eV on Ni)", "program": "dft", "known_error": "On oxides and halides with a U in our tests, it told rightly whether a magnet has a net moment or is an antiferromagnet in 158 of 184, missed measured ordered moments by 0.3 μB on average, and gave an order to 10 of 11 that really have none. Its competing phases and elements may have used any of our builds. Put on one zero, their energies agreed within 0.13 meV per atom in nine of ten, but about one magnetic run in fifty ended in another state."}, "notes": ["The moments are spins alone, and a site's is that within a sphere whose radius is about 0.4 of its atom's shortest bond.", "In our tests on oxides of divalent Mn or Ni, the gap in r²SCAN with a U was mostly too narrow, by up to 1.8 eV."], "caution": "Some of these results are doubtful; see the notes after them.", "values": {"magnetic_order": "ferromagnetic", "kind_of_order_is_decided_in_this_method": false, "net_moment_μB_per_formula_unit": 2.0, "magnetisation_T": 0.11, "site_moments_μB": {"Ni": 1.74}}, "structure": {"cell": {"a": 9.08, "c": 9.293}, "sites": [["Ni", "3a", 0, 0, 0], ["H", "18f", 0.0339, 0.1926, 0.7771], ["H", "18f", 0.0373, 0.5579, 0.7891], ["Si", "3b", 0, 0, 0.5], ["O", "18f", 0.0028, 0.8148, 0.1237], ["F", "18f", 0.1211, 0.1714, 0.6051]], "relaxed_in": "r²SCAN+U+rVV10 (U = 2.4 eV on Ni)", "starting_structure": "a calculated one from the Alexandria database"}, "ground_state": {"method": "r²SCAN+U+rVV10", "program": "dft", "energy_above_hull_meV_per_atom": 0}, "notes_on_the_results": {"notes": ["The lowest orders that were compared lie within 1 meV per magnetic atom of each other, so in this method the crystal would order only below about 10 K, if at all, unless other pairs of spins couple more strongly.", "The crystal's relaxation moved far from the starting structure.", "The magnetic order is undecided, since the lowest states are too close to rank with confidence. One of them has opposed spins and no net moment, and the values are for another.", "This is the lowest state found from five collinear starts. With the full k-points, and relaxed only where that promised a gain, the best other state, in which the share of Ni–Ni pairs that are opposed is 1/3 at 6.09 Å, lies within 0.1 meV per Ni of it."]}}